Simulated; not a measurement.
{"formula": "V2GaGe2", "space_group": "Cmce", "property": "electric field gradients and quadrupole couplings", "method": {"name": "r²SCAN", "program": "dft", "known_error": "In our tests on 74 crystals, none a known magnet or with a U, 83 quadrupole couplings lay typically 10% from the measured ones, but small ones can be far off, and in four salts with nearly degenerate d orbitals Fe's Mössbauer splittings were mostly 1.6 to 3 times too large."}, "notes": ["The gradients are for atoms at rest. Vzz is the tensor's principal value of largest size. A coupling is the size of eQVzz/h, for the isotope's tabulated quadrupole moment Q (Stone, IAEA, INDC(NDS)-0833, 2021). A site's number counts its element's sites in the structure's order.", "The gradients are those of the magnetic state, whose order, uneven filling of the orbitals or slight distortion can give a site a gradient or an asymmetry that the structure's symmetry forbids. Where it makes a site's atoms differ, the largest is given. An NQR line leaves out the hyperfine field of that order, which would split it."], "caution": "The crystal's structure or ground state is in some doubt; see the notes after the results.", "structure": {"cell": {"a": 5.235, "b": 18.262, "c": 6.274}, "sites": [["V", "8e", 0.25, 0.1673, 0.25], ["V", "8f", 0, 0.0827, 0.5579], ["Ga", "8e", 0.25, 0.022, 0.25], ["Ge", "8f", 0, 0.118, 0.9341], ["Ge", "8f", 0, 0.2231, 0.5743]], "relaxed_in": "r²SCAN", "starting_structure": "a calculated one from the Open Quantum Materials Database"}, "values": {"sites": {"V1": {"Vzz_1e21_V_per_m2": -4.3, "asymmetry": 0.21, "isotope": "51V", "quadrupole_coupling_size_MHz": 5.4, "highest_NQR_line_MHz": 1.15}, "V2": {"Vzz_1e21_V_per_m2": 3.15, "asymmetry": 0.46, "isotope": "51V", "quadrupole_coupling_size_MHz": 3.96, "highest_NQR_line_MHz": 0.831}, "Ga": {"Vzz_1e21_V_per_m2": 13.9, "asymmetry": 0.41, "Vzz_axis": "at 82° to its shortest bond (to V)", "isotope": "69Ga", "quadrupole_coupling_size_MHz": 57.7, "highest_NQR_line_MHz": 29.6}, "Ge1": {"Vzz_1e21_V_per_m2": 20.5, "asymmetry": 0.57, "isotope": "73Ge", "quadrupole_coupling_size_MHz": 97.1, "highest_NQR_line_MHz": 15.7}, "Ge2": {"Vzz_1e21_V_per_m2": -16.0, "asymmetry": 0.29, "isotope": "73Ge", "quadrupole_coupling_size_MHz": 76.0, "highest_NQR_line_MHz": 12.6}}}, "ground_state": {"method": "r²SCAN", "program": "dft", "energy_above_hull_meV_per_atom": 65, "magnetic_order": "antiferromagnetic"}, "notes_on_the_results": {"notes": ["By Löwdin's projections, Ga's p orbital along the axis of Vzz holds 0.57 electrons, and the two across it 0.85 each on average. These counts move charge from anions to cations, so they compare only between sites with like neighbours, and to about 0.03 electron. In our tests such counts followed large changes of a gradient, but not always those of about 10%.", "At V1, V2, Ge1 and Ge2, a coarser mesh of k-points may change the gradient by up to a quarter, or by 0.04 × 10²¹ V/m² where it is small.", "The remaining notes are on the crystal's structure and ground state.", "Only some starts reach its moments, and DFT often gives such a metal moments that the real one lacks, so this one's may not be real."]}, "run_times": {"this_property": ["r²SCAN single point with electric field gradients, 2 runs (40 atoms, spin-polarised): 4.8 min (168 k-points) and 5.5 min (100 k-points) on 16 vCPUs.", "r²SCAN single point (40 atoms, 144 k-points, spin-polarised): 6.5 min on 16 vCPUs (Intel Xeon).", "Together these used 4.5 vCPU-hours."]}}